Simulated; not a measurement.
{"material": "amorphous Mg₀.₆Ti₀.₄O₁.₄ on Si", "family": "amorphous insulators on silicon, germanium and other cubic channels", "design": {"channel": "Si", "host": "Mg", "guest": "Ti", "share": 0.4, "nitrogen": 0}, "what": "one periodic stack of amorphous Mg₀.₆Ti₀.₄O₁.₄ and Si(001), with two interfaces", "formula": "Mg33Ti22O93Si88", "method": "A stack is periodic, with two abrupt interfaces on Si(001), and has no native oxide, interlayer, hydrogen or fixed charge. The insulator has just enough extra anions to take the electrons of the faces' cut bonds. The insulator was melted and quenched between the faces by the learned potential PET-MAD, with every mass set to 25 u, under restraints that keep the channel whole, its back bonds free of anions, the anions apart and the film unpolarised. Then r²SCAN relaxed it for up to about eight steps at one k-point, with the channel's inner planes held, and lined up the two sides by the potentials at their atoms. The insulator's edges are medians over 6 cells of the glass alone, which PET-MAD quenched and r²SCAN relaxed. They are from PBE0 with 1/ε∞ of exact exchange, in one snapshot of PET-MAD's zero-point and 300 K vibrations. The channel's edges are HSE06's at r²SCAN's lattice, with the valence edge raised as spin–orbit coupling raises r²SCAN's. The code is our DFT code, but for the channel's lattice and spin–orbit shift and the glass's ε∞, which are VASP's.", "check_against_measurements": {"summary": "This method failed its check, against internal photoemission from one group on 12 channels and photoemission from seven groups on silicon. Between channels, a change in the insulator's conduction edge over the channel's valence edge was 0.68 eV off (root mean square), where 0.5 was allowed and predicting no change gives 0.70. A change of insulator was 0.69 eV off for electrons, against 0.64, and 0.87 for holes, against 0.92. Without silica, both were about twice as far off as predicting no change. Against internal photoemission, the conduction edges of insulators other than silica lay 0.5 eV too low on silicon, on average, and 0.5 eV too high on germanium. Barriers for holes were 0.7 eV too high on average, and Al₂O₃'s and HfO₂'s on silicon 0.9 to 2.3 eV too high. Nine of the alloy channels weren't compared, SiGe among them. The channel's gap, which the barrier for electrons subtracts, is unchecked, as are the density, the permittivity and the bonds.", "properties": {}}, "caveats": ["The potential feels no long-range field, and it sets where the ions near the interface end up, and so the interface's dipole. Melting eight pairs again in r²SCAN moved their mean barriers by up to 0.7 eV, and the standard errors leave that out.", "A stack has a gap if r²SCAN gives it over 0.3 eV at its one k-point. The others are averaged in, and the mean is unsound if they are the majority.", "By our own rule, a cell is partly crystallised if its cations' strongest Bragg peak is over half a perfect crystal's. Glassy ones have 0.15 to 0.4 of it, and some lie between.", "The hybrid's gaps of these glasses can miss those of real films by about 2 eV either way. Silica's is 9.9 eV against a measured 8.9 (Afanas'ev and Stesmans, 2000)."], "against_photoemission": "This very pair wasn't compared. In the check's MgO on Si, the insulator's conduction edge over the channel's valence edge is 0.80 eV below one group's measured value, and the barrier for holes is 0.31 eV above what follows from that group's gap of the insulator. This design may miss by another amount.", "this_stack": {"electron_barrier_ev": 0.689, "hole_barrier_ev": 4.047, "r2scan_gap_at_one_k_point_ev": 0.545}, "mean_of_all_stacks": {"electron_barrier_ev": 1.045, "hole_barrier_ev": 3.691, "percent_with_a_gap": 90.0}, "partly_crystallised": false, "strongest_bragg_peak_of_the_cations": 0.265, "mean_atom_of_the_channel_faces": {"bonds_to_insulator_anions": 2.0, "bonds_to_insulator_cations": 0.062, "bonds_along_the_face": 0.0, "share_with_under_four_bonds": 0.0}, "largest_force_left_ev_angstrom": 0.143, "quench_ps": 13.8, "structure_from_learned_potential": {"lattice_angstrom": [[10.88, 0.0, 0.0], [0.0, 10.88, 0.0], [0.0, 0.0, 31.608]], "sites_fractional": [["Si", 0.9721, 0.9845, 0.4288], ["Si", 0.2662, 0.2659, 0.4265], ["Si", 0.9798, 0.4775, 0.4257], ["Si", 0.2696, 0.7699, 0.4297], ["Si", 0.4823, 0.9747, 0.436], ["Si", 0.7702, 0.2739, 0.4257], ["Si", 0.4667, 0.4817, 0.4319], ["Si", 0.7718, 0.763, 0.4356], ["Si", 0.1233, 0.3712, 0.3845], ["Si", 0.3811, 0.1192, 0.3895], ["Si", 0.1236, 0.8779, 0.3891], ["Si", 0.3721, 0.626, 0.3866], ["Si", 0.6196, 0.3823, 0.3888], ["Si", 0.8725, 0.1267, 0.3849], ["Si", 0.624, 0.8683, 0.3917], ["Si", 0.8698, 0.6243, 0.3874], ["Si", 0.9996, 0.2473, 0.3425], ["Si", 0.2503, 0.0009, 0.3454], ["Si", 0.0004, 0.749, 0.3454], ["Si", 0.248, 0.5011, 0.3436], ["Si", 0.5012, 0.2486, 0.3455], ["Si", 0.7437, 0.9961, 0.3454], ["Si", 0.502, 0.7494, 0.3451], ["Si", 0.7463, 0.5013, 0.3443], ["Si", 0.125, 0.125, 0.3012], ["Si", 0.375, 0.375, 0.3012], ["Si", 0.125, 0.625, 0.3012], ["Si", 0.375, 0.875, 0.3012], ["Si", 0.625, 0.125, 0.3012], ["Si", 0.875, 0.375, 0.3012], ["Si", 0.625, 0.625, 0.3012], ["Si", 0.875, 0.875, 0.3012], ["Si", 0.0, 0.0, 0.2582], ["Si", 0.25, 0.25, 0.2582], ["Si", 0.0, 0.5, 0.2582], ["Si", 0.25, 0.75, 0.2582], ["Si", 0.5, 0.0, 0.2582], ["Si", 0.75, 0.25, 0.2582], ["Si", 0.5, 0.5, 0.2582], ["Si", 0.75, 0.75, 0.2582], ["Si", 0.125, 0.375, 0.2151], ["Si", 0.375, 0.125, 0.2151], ["Si", 0.125, 0.875, 0.2151], ["Si", 0.375, 0.625, 0.2151], ["Si", 0.625, 0.375, 0.2151], ["Si", 0.875, 0.125, 0.2151], ["Si", 0.625, 0.875, 0.2151], ["Si", 0.875, 0.625, 0.2151], ["Si", 0.0, 0.25, 0.1721], ["Si", 0.25, 0.0, 0.1721], ["Si", 0.0, 0.75, 0.1721], ["Si", 0.25, 0.5, 0.1721], ["Si", 0.5, 0.25, 0.1721], ["Si", 0.75, 0.0, 0.1721], ["Si", 0.5, 0.75, 0.1721], ["Si", 0.75, 0.5, 0.1721], ["Si", 0.125, 0.125, 0.1291], ["Si", 0.375, 0.375, 0.1291], ["Si", 0.125, 0.625, 0.1291], ["Si", 0.375, 0.875, 0.1291], ["Si", 0.625, 0.125, 0.1291], ["Si", 0.875, 0.375, 0.1291], ["Si", 0.625, 0.625, 0.1291], ["Si", 0.875, 0.875, 0.1291], ["Si", 0.9994, 0.9984, 0.0851], ["Si", 0.2531, 0.2517, 0.0841], ["Si", 0.0028, 0.4958, 0.0846], ["Si", 0.2574, 0.7466, 0.0857], ["Si", 0.4971, 0.001, 0.0841], ["Si", 0.7544, 0.2483, 0.0848], ["Si", 0.4986, 0.4994, 0.0848], ["Si", 0.7542, 0.7501, 0.0849], ["Si", 0.1314, 0.3763, 0.0393], ["Si", 0.3774, 0.1304, 0.0382], ["Si", 0.1346, 0.8751, 0.0445], ["Si", 0.3784, 0.6251, 0.0388], ["Si", 0.6313, 0.3785, 0.043], ["Si", 0.8783, 0.1223, 0.0393], ["Si", 0.6246, 0.8737, 0.0421], ["Si", 0.8831, 0.6248, 0.0414], ["Si", 0.0285, 0.2279, 0.9969], ["Si", 0.2333, 0.0145, 0.9975], ["Si", 0.0329, 0.7329, 0.0012], ["Si", 0.2342, 0.5227, 0.993], ["Si", 0.5297, 0.2393, 0.9971], ["Si", 0.7223, 0.0168, 0.9977], ["Si", 0.5298, 0.7304, 0.9959], ["Si", 0.7385, 0.5206, 0.9985], ["O", 0.4366, 0.9037, 0.6046], ["Mg", 0.5238, 0.3992, 0.8331], ["Mg", 0.2688, 0.3592, 0.8121], ["O", 0.1208, 0.1094, 0.9832], ["Mg", 0.3672, 0.6384, 0.5116], ["Mg", 0.1824, 0.0085, 0.9001], ["Mg", 0.5924, 0.8869, 0.808], ["O", 0.669, 0.4292, 0.6287], ["O", 0.3856, 0.185, 0.6248], ["O", 0.8521, 0.9299, 0.5533], ["O", 0.7806, 0.4603, 0.9555], ["O", 0.552, 0.478, 0.8881], ["Ti", 0.0289, 0.3971, 0.662], ["O", 0.3647, 0.6406, 0.7409], ["O", 0.9445, 0.4007, 0.6097], ["O", 0.7273, 0.2235, 0.4713], ["Mg", 0.6887, 0.2799, 0.6741], ["Mg", 0.9594, 0.2122, 0.5851], ["Ti", 0.9081, 0.2302, 0.7236], ["O", 0.288, 0.7017, 0.6181], ["O", 0.2053, 0.7563, 0.7904], ["Ti", 0.9522, 0.9667, 0.8436], ["Mg", 0.0232, 0.7226, 0.904], ["Mg", 0.9857, 0.9489, 0.6559], ["O", 0.6689, 0.1657, 0.6268], ["O", 0.2243, 0.976, 0.7477], ["Mg", 0.655, 0.1202, 0.513], ["Mg", 0.6631, 0.3758, 0.9226], ["Mg", 0.4568, 0.1396, 0.8482], ["Ti", 0.1528, 0.2185, 0.5239], ["O", 0.5377, 0.2868, 0.546], ["O", 0.0466, 0.5394, 0.4656], ["O", 0.7213, 0.9248, 0.6517], ["O", 0.6189, 0.0068, 0.5605], ["O", 0.2975, 0.2264, 0.7064], ["O", 0.8783, 0.3738, 0.4446], ["Mg", 0.929, 0.9556, 0.9369], ["O", 0.9529, 0.8569, 0.7124], ["O", 0.7512, 0.7206, 0.4831], ["O", 0.618, 0.5286, 0.7171], ["O", 0.3553, 0.0796, 0.5409], ["O", 0.4119, 0.1214, 0.7879], ["Mg", 0.1823, 0.5983, 0.7507], ["Ti", 0.9817, 0.4931, 0.8185], ["O", 0.9862, 0.801, 0.9584], ["O", 0.0393, 0.803, 0.52], ["O", 0.2334, 0.7026, 0.4738], ["O", 0.1803, 0.2097, 0.7996], ["O", 0.6756, 0.8883, 0.7487], ["Mg", 0.1584, 0.1122, 0.707], ["O", 0.869, 0.1069, 0.8242], ["O", 0.8485, 0.3665, 0.6879], ["O", 0.6145, 0.0256, 0.8556], ["Ti", 0.9983, 0.9611, 0.5297], ["Ti", 0.26, 0.0669, 0.7984], ["Mg", 0.3285, 0.7941, 0.9276], ["O", 0.0885, 0.0868, 0.5562], ["Ti", 0.8471, 0.5216, 0.5799], ["Ti", 0.3966, 0.2186, 0.5669], ["O", 0.5242, 0.0646, 0.7019], ["O", 0.372, 0.8736, 0.4434], ["O", 0.6365, 0.6281, 0.9873], ["Ti", 0.718, 0.1619, 0.8459], ["O", 0.4002, 0.4739, 0.6421], ["Mg", 0.8364, 0.7191, 0.8369], ["Mg", 0.5636, 0.4705, 0.5311], ["Mg", 0.4144, 0.0153, 0.6552], ["O", 0.4167, 0.3911, 0.7725], ["Ti", 0.4437, 0.7194, 0.5976], ["O", 0.9088, 0.0756, 0.623], ["O", 0.6165, 0.2536, 0.8166], ["O", 0.5127, 0.328, 0.6879], ["O", 0.7562, 0.2434, 0.8927], ["Mg", 0.5455, 0.6442, 0.8657], ["O", 0.1053, 0.9736, 0.8208], ["O", 0.1344, 0.6353, 0.9792], ["O", 0.9984, 0.0346, 0.4768], ["O", 0.8722, 0.8755, 0.4353], ["O", 0.624, 0.125, 0.9874], ["O", 0.7811, 0.6703, 0.5923], ["O", 0.0049, 0.1034, 0.7451], ["Ti", 0.489, 0.5371, 0.7576], ["O", 0.4163, 0.8621, 0.7908], ["O", 0.5511, 0.5714, 0.8069], ["O", 0.4492, 0.7864, 0.5369], ["O", 0.1732, 0.8179, 0.8878], ["O", 0.0375, 0.7717, 0.6381], ["O", 0.3667, 0.3707, 0.4398], ["O", 0.291, 0.479, 0.9493], ["Mg", 0.2732, 0.5091, 0.5962], ["O", 0.9474, 0.5885, 0.5416], ["Mg", 0.6807, 0.299, 0.5845], ["O", 0.1896, 0.3908, 0.6401], ["O", 0.7954, 0.1842, 0.5556], ["O", 0.2677, 0.3152, 0.5542], ["Mg", 0.688, 0.891, 0.8981], ["O", 0.2717, 0.9548, 0.9518], ["O", 0.6646, 0.7725, 0.8512], ["O", 0.448, 0.5724, 0.5661], ["O", 0.0099, 0.0646, 0.8951], ["O", 0.3149, 0.005, 0.8543], ["O", 0.7585, 0.1453, 0.7137], ["O", 0.3865, 0.7343, 0.8677], ["Mg", 0.8213, 0.7749, 0.7498], ["Ti", 0.4688, 0.9481, 0.5476], ["Ti", 0.093, 0.6369, 0.5102], ["Mg", 0.4036, 0.395, 0.9141], ["O", 0.9013, 0.8581, 0.7996], ["Ti", 0.3217, 0.8183, 0.7475], ["O", 0.044, 0.535, 0.6992], ["O", 0.7578, 0.9625, 0.9508], ["O", 0.4928, 0.5363, 0.4789], ["O", 0.9833, 0.2855, 0.9542], ["O", 0.1389, 0.487, 0.7965], ["Ti", 0.5565, 0.503, 0.6609], ["O", 0.5111, 0.2997, 0.9507], ["O", 0.9145, 0.3398, 0.7662], ["O", 0.1662, 0.7405, 0.7078], ["Mg", 0.8353, 0.7506, 0.5366], ["O", 0.3648, 0.8578, 0.6889], ["O", 0.743, 0.4357, 0.5439], ["O", 0.3797, 0.3068, 0.8588], ["O", 0.9696, 0.6101, 0.8594], ["Ti", 0.994, 0.7032, 0.6868], ["Ti", 0.672, 0.9995, 0.7051], ["Ti", 0.3489, 0.3134, 0.6622], ["O", 0.0161, 0.3013, 0.5288], ["Mg", 0.9405, 0.2494, 0.8992], ["Mg", 0.724, 0.7403, 0.6461], ["Ti", 0.2246, 0.8165, 0.6593], ["O", 0.0436, 0.2418, 0.6823], ["O", 0.8258, 0.6658, 0.6925], ["Ti", 0.277, 0.8225, 0.8402], ["O", 0.8667, 0.5999, 0.782], ["O", 0.4914, 0.7809, 0.9497], ["O", 0.9796, 0.3487, 0.848], ["Ti", 0.7548, 0.0448, 0.6026], ["O", 0.8862, 0.8543, 0.8831], ["O", 0.2024, 0.2119, 0.4691], ["O", 0.2087, 0.5745, 0.542], ["Mg", 0.0433, 0.924, 0.7621], ["Mg", 0.4572, 0.225, 0.7402], ["O", 0.5325, 0.0137, 0.4825], ["Mg", 0.8211, 0.5033, 0.7299], ["O", 0.557, 0.672, 0.6398], ["Mg", 0.0031, 0.2199, 0.8037], ["Mg", 0.8458, 0.3147, 0.5085], ["O", 0.169, 0.9772, 0.6586]]}, "structure_after_r2scan": {"lattice_angstrom": [[10.88, 0.0, 0.0], [0.0, 10.88, 0.0], [0.0, 0.0, 31.608]], "sites_fractional": [["Si", 0.9787, 0.9804, 0.4225], ["Si", 0.2631, 0.2727, 0.429], ["Si", 0.975, 0.4727, 0.4274], ["Si", 0.2678, 0.7702, 0.4292], ["Si", 0.4819, 0.971, 0.4387], ["Si", 0.7687, 0.2655, 0.4288], ["Si", 0.4658, 0.4853, 0.4342], ["Si", 0.7733, 0.7683, 0.4346], ["Si", 0.1209, 0.3718, 0.3853], ["Si", 0.3784, 0.1206, 0.3934], ["Si", 0.1264, 0.8727, 0.3855], ["Si", 0.3728, 0.6259, 0.3873], ["Si", 0.6193, 0.3797, 0.392], ["Si", 0.8712, 0.1272, 0.3842], ["Si", 0.6241, 0.8715, 0.3923], ["Si", 0.8701, 0.6237, 0.3889], ["Si", 0.9997, 0.248, 0.3422], ["Si", 0.2535, 0.0028, 0.3454], ["Si", 0.9987, 0.7451, 0.3444], ["Si", 0.2476, 0.501, 0.344], ["Si", 0.4997, 0.2483, 0.3471], ["Si", 0.7429, 0.9964, 0.3448], ["Si", 0.5021, 0.7502, 0.3453], ["Si", 0.7454, 0.4993, 0.3455], ["Si", 0.125, 0.125, 0.3012], ["Si", 0.375, 0.375, 0.3012], ["Si", 0.125, 0.625, 0.3012], ["Si", 0.375, 0.875, 0.3012], ["Si", 0.625, 0.125, 0.3012], ["Si", 0.875, 0.375, 0.3012], ["Si", 0.625, 0.625, 0.3012], ["Si", 0.875, 0.875, 0.3012], ["Si", 0.0, 0.0, 0.2582], ["Si", 0.25, 0.25, 0.2582], ["Si", 0.0, 0.5, 0.2582], ["Si", 0.25, 0.75, 0.2582], ["Si", 0.5, 0.0, 0.2582], ["Si", 0.75, 0.25, 0.2582], ["Si", 0.5, 0.5, 0.2582], ["Si", 0.75, 0.75, 0.2582], ["Si", 0.125, 0.375, 0.2151], ["Si", 0.375, 0.125, 0.2151], ["Si", 0.125, 0.875, 0.2151], ["Si", 0.375, 0.625, 0.2151], ["Si", 0.625, 0.375, 0.2151], ["Si", 0.875, 0.125, 0.2151], ["Si", 0.625, 0.875, 0.2151], ["Si", 0.875, 0.625, 0.2151], ["Si", 0.0, 0.25, 0.1721], ["Si", 0.25, 0.0, 0.1721], ["Si", 0.0, 0.75, 0.1721], ["Si", 0.25, 0.5, 0.1721], ["Si", 0.5, 0.25, 0.1721], ["Si", 0.75, 0.0, 0.1721], ["Si", 0.5, 0.75, 0.1721], ["Si", 0.75, 0.5, 0.1721], ["Si", 0.125, 0.125, 0.1291], ["Si", 0.375, 0.375, 0.1291], ["Si", 0.125, 0.625, 0.1291], ["Si", 0.375, 0.875, 0.1291], ["Si", 0.625, 0.125, 0.1291], ["Si", 0.875, 0.375, 0.1291], ["Si", 0.625, 0.625, 0.1291], ["Si", 0.875, 0.875, 0.1291], ["Si", 0.9947, 0.0026, 0.0857], ["Si", 0.2521, 0.2514, 0.0845], ["Si", 0.0039, 0.4946, 0.0846], ["Si", 0.2538, 0.7499, 0.0868], ["Si", 0.4961, 0.0014, 0.0857], ["Si", 0.7538, 0.2483, 0.0844], ["Si", 0.4974, 0.5017, 0.0857], ["Si", 0.7527, 0.7498, 0.0859], ["Si", 0.1342, 0.3759, 0.0383], ["Si", 0.3734, 0.1247, 0.04], ["Si", 0.1254, 0.8761, 0.0469], ["Si", 0.3784, 0.6323, 0.0409], ["Si", 0.626, 0.3786, 0.0444], ["Si", 0.8777, 0.1232, 0.0371], ["Si", 0.623, 0.8758, 0.0443], ["Si", 0.8767, 0.6208, 0.0432], ["Si", 0.0342, 0.2262, 0.9961], ["Si", 0.2302, 0.0053, 0.0003], ["Si", 0.0217, 0.7339, 0.0052], ["Si", 0.2364, 0.535, 0.9959], ["Si", 0.5193, 0.24, 0.0007], ["Si", 0.7123, 0.0187, 0.999], ["Si", 0.5292, 0.7357, 0.9979], ["Si", 0.7317, 0.5193, 0.0001], ["O", 0.4231, 0.9132, 0.6073], ["Mg", 0.4944, 0.3919, 0.8362], ["Mg", 0.236, 0.352, 0.8178], ["O", 0.1301, 0.1096, 0.9827], ["Mg", 0.3559, 0.6464, 0.5124], ["Mg", 0.161, 0.9895, 0.9085], ["Mg", 0.5657, 0.8878, 0.8145], ["O", 0.6397, 0.4357, 0.6351], ["O", 0.3533, 0.1887, 0.6307], ["O", 0.8472, 0.9593, 0.5293], ["O", 0.7696, 0.458, 0.9566], ["O", 0.5368, 0.4727, 0.8899], ["Ti", 0.9986, 0.4064, 0.6672], ["O", 0.336, 0.6304, 0.7445], ["O", 0.9227, 0.453, 0.6178], ["O", 0.7332, 0.207, 0.4748], ["Mg", 0.6495, 0.293, 0.681], ["Mg", 0.9359, 0.1704, 0.5801], ["Ti", 0.875, 0.2339, 0.7263], ["O", 0.2647, 0.7065, 0.6218], ["O", 0.1852, 0.7487, 0.7959], ["Ti", 0.9281, 0.955, 0.848], ["Mg", 0.0031, 0.7072, 0.9063], ["Mg", 0.9669, 0.9454, 0.6584], ["O", 0.6349, 0.1784, 0.6332], ["O", 0.1963, 0.9729, 0.7522], ["Mg", 0.7011, 0.0672, 0.5129], ["Mg", 0.6465, 0.3733, 0.9256], ["Mg", 0.4266, 0.1394, 0.854], ["Ti", 0.1321, 0.2348, 0.5261], ["O", 0.5053, 0.3195, 0.5586], ["O", 0.0444, 0.5241, 0.469], ["O", 0.6832, 0.9335, 0.6584], ["O", 0.6226, 0.9843, 0.5655], ["O", 0.2594, 0.231, 0.7115], ["O", 0.8707, 0.3724, 0.4475], ["Mg", 0.8969, 0.9341, 0.9375], ["O", 0.927, 0.8601, 0.715], ["O", 0.742, 0.7277, 0.482], ["O", 0.5902, 0.5305, 0.7198], ["O", 0.3595, 0.0916, 0.5446], ["O", 0.3819, 0.1181, 0.794], ["Mg", 0.1522, 0.595, 0.756], ["Ti", 0.95, 0.4817, 0.8207], ["O", 0.9696, 0.7912, 0.9613], ["O", 0.035, 0.8029, 0.5218], ["O", 0.2219, 0.7039, 0.4731], ["O", 0.1477, 0.2011, 0.8061], ["O", 0.6453, 0.8988, 0.7547], ["Mg", 0.125, 0.1146, 0.7111], ["O", 0.837, 0.0964, 0.832], ["O", 0.8161, 0.3709, 0.6925], ["O", 0.5755, 0.0172, 0.8653], ["Ti", 0.0065, 0.9645, 0.5178], ["Ti", 0.23, 0.0599, 0.8037], ["Mg", 0.3128, 0.7557, 0.934], ["O", 0.0799, 0.0856, 0.5524], ["Ti", 0.833, 0.5475, 0.5799], ["Ti", 0.3752, 0.2316, 0.5738], ["O", 0.4834, 0.0679, 0.7067], ["O", 0.3701, 0.8709, 0.4462], ["O", 0.6326, 0.6304, 0.9892], ["Ti", 0.6887, 0.147, 0.8568], ["O", 0.3769, 0.4679, 0.6404], ["Mg", 0.8124, 0.7138, 0.8396], ["Mg", 0.5478, 0.4862, 0.5361], ["Mg", 0.3772, 0.015, 0.6585], ["O", 0.3872, 0.3809, 0.7792], ["Ti", 0.4186, 0.7348, 0.6], ["O", 0.8794, 0.054, 0.6225], ["O", 0.5881, 0.2426, 0.8285], ["O", 0.4728, 0.3376, 0.6957], ["O", 0.7365, 0.2282, 0.9023], ["Mg", 0.5283, 0.6353, 0.8656], ["O", 0.0785, 0.964, 0.8241], ["O", 0.128, 0.6394, 0.9858], ["O", 0.0352, 0.0361, 0.467], ["O", 0.8792, 0.8782, 0.4393], ["O", 0.6183, 0.1311, 0.9892], ["O", 0.7671, 0.6978, 0.5916], ["O", 0.9721, 0.1043, 0.7488], ["Ti", 0.4585, 0.5237, 0.7595], ["O", 0.392, 0.8572, 0.7947], ["O", 0.5253, 0.5624, 0.8079], ["O", 0.4165, 0.8009, 0.539], ["O", 0.1562, 0.7998, 0.8925], ["O", 0.0154, 0.7695, 0.6426], ["O", 0.3652, 0.3754, 0.4428], ["O", 0.2978, 0.5289, 0.9489], ["Mg", 0.248, 0.5151, 0.599], ["O", 0.9316, 0.601, 0.5397], ["Mg", 0.661, 0.3113, 0.5892], ["O", 0.1611, 0.4021, 0.648], ["O", 0.7655, 0.1861, 0.5622], ["O", 0.2377, 0.3208, 0.5619], ["Mg", 0.6123, 0.8767, 0.9099], ["O", 0.2638, 0.9301, 0.9568], ["O", 0.6408, 0.7708, 0.8564], ["O", 0.4326, 0.5909, 0.5685], ["O", 0.9873, 0.0488, 0.9002], ["O", 0.2867, 0.9962, 0.8596], ["O", 0.7193, 0.1541, 0.7192], ["O", 0.3727, 0.7273, 0.8722], ["Mg", 0.7892, 0.7835, 0.752], ["Ti", 0.4633, 0.956, 0.5472], ["Ti", 0.0862, 0.6374, 0.5091], ["Mg", 0.3868, 0.4032, 0.9179], ["O", 0.8731, 0.8545, 0.8019], ["Ti", 0.2942, 0.8131, 0.7523], ["O", 0.0104, 0.5374, 0.7068], ["O", 0.7291, 0.9534, 0.9522], ["O", 0.4849, 0.5433, 0.4816], ["O", 0.9951, 0.2882, 0.9532], ["O", 0.1094, 0.4796, 0.8006], ["Ti", 0.5249, 0.5143, 0.6629], ["O", 0.4901, 0.3039, 0.9553], ["O", 0.8861, 0.3365, 0.7704], ["O", 0.1374, 0.7393, 0.7133], ["Mg", 0.8315, 0.7693, 0.5326], ["O", 0.3386, 0.8509, 0.6935], ["O", 0.7258, 0.4459, 0.5488], ["O", 0.3491, 0.308, 0.8651], ["O", 0.9412, 0.596, 0.8623], ["Ti", 0.9657, 0.7045, 0.6911], ["Ti", 0.6337, 0.0077, 0.7108], ["Ti", 0.3155, 0.3185, 0.6673], ["O", 0.9863, 0.3006, 0.5356], ["Mg", 0.9217, 0.2381, 0.903], ["Mg", 0.6977, 0.75, 0.6472], ["Ti", 0.1983, 0.8127, 0.6642], ["O", 0.0067, 0.2421, 0.6842], ["O", 0.7952, 0.6747, 0.6954], ["Ti", 0.2585, 0.8142, 0.8458], ["O", 0.8362, 0.5962, 0.7852], ["O", 0.4914, 0.7865, 0.9504], ["O", 0.9479, 0.3386, 0.851], ["Ti", 0.7136, 0.0536, 0.6106], ["O", 0.8793, 0.8339, 0.8848], ["O", 0.1948, 0.2352, 0.4736], ["O", 0.1959, 0.5789, 0.5436], ["Mg", 0.0125, 0.9267, 0.7652], ["Mg", 0.4165, 0.2196, 0.7444], ["O", 0.5358, 0.9997, 0.4869], ["Mg", 0.7865, 0.5127, 0.7317], ["O", 0.5312, 0.6808, 0.6426], ["Mg", 0.968, 0.2093, 0.8067], ["Mg", 0.8211, 0.3253, 0.5124], ["O", 0.1482, 0.9775, 0.6631]]}, "definitions": "The barrier for holes is the channel's valence edge less the insulator's, and that for electrons is the insulator's conduction edge less the channel's. By our own rule, the glass's valence edge passes over one filled level for every 20 anions, which in oxides usually puts it 0.2 to 0.7 eV under the highest, and with nitrogen can put it further. Its conduction edge passes over up to as many empty levels that are spread over fewer than ten atoms.", "run_times": ["r²SCAN and HSE06 on the channel's crystal in our DFT code (8 atoms): 26 s on 16 vCPUs (Intel Xeon).", "melt, quench and vibrations of the glass with PET-MAD, 6 runs (120 atoms): 4,976 to 8,808 s each on 4 vCPUs (AMD EPYC).", "r²SCAN relaxation of the glass in our DFT code, 6 runs (120 atoms): 245 to 860 s each on 16 vCPUs (AMD EPYC, Intel Xeon).", "levels of the glass in our DFT code, once with HSE06 and twice with dielectric-dependent PBE0, 6 runs (120 atoms): 356 to 1,437 s each on 16 vCPUs (AMD EPYC, Intel Xeon).", "melt and quench of the insulator on the channel with PET-MAD, 10 runs (236 atoms): 998 to 1,651 s each on 16 vCPUs (AMD EPYC, Intel Xeon).", "r²SCAN relaxation of the stack in our DFT code, 10 runs (236 atoms): 162 to 454 s each on 16 vCPUs (Intel Xeon)."]}